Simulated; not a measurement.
{"formula": "CaBi2", "space_group": "I4_1/amd", "property": "plasma frequency and Fermi velocity", "method": {"name": "r²SCAN+rVV10", "program": "The DFT code and BoltzTraP2 26.3.1", "known_error": "In our tests on 28 metals, its plasma frequencies missed the measured ones by 13% in the median and were mostly too high, most of all in the magnets Fe and FeSn, at 1.7 and 2.6 times the measured."}, "notes": ["BoltzTraP2 interpolated the bands from 8514 irreducible k-points. The sums over the Fermi surface are at 300 K, without spin–orbit coupling. The plasma frequency is Drude's, unscreened. All electrons are taken to have one mean free path λ, which isn't calculated. Correlations that make electrons heavier are left out."], "values": {"plasma_frequency_eV": 4.31, "rms_fermi_velocity_1e5_m_per_s": 8.57, "resistivity_times_mean_free_path_1e-16_ohm_m2": 25.3, "lowest_plasma_frequency_eV": 1.4, "highest_plasma_frequency_eV": 5.19, "resistivity_times_mean_free_path_along_best_axis_1e-16_ohm_m2": 17.9, "resistivity_times_mean_free_path_along_worst_axis_1e-16_ohm_m2": 151}, "structure": {"origin_choice": 2, "cell": {"a": 4.62, "c": 34.359}, "sites": [["Ca", "8e", 0, 0.25, 0.3], ["Bi", "8e", 0, 0.25, 0.121], ["Bi", "8e", 0, 0.25, 0.7818]], "relaxed_in": "r²SCAN+rVV10", "starting_structure": "a guess, made by putting other elements into another crystal's structure, and relaxing or resizing it with learned potentials"}, "ground_state": {"method": "r²SCAN+rVV10", "program": "dft", "energy_above_hull_meV_per_atom": 12, "magnetic_order": "none"}, "notes_on_the_results": {"notes": ["The plasma frequency is 5.19 eV in the ab plane and 1.40 along c, with a root mean square of 4.31. On their own k-mesh, these sums have 0.30 states per eV and atom at the Fermi level.", "The resistivity times λ is 17.9 × 10⁻¹⁶ Ω m² in the ab plane and 151 along c, with a harmonic mean of 25.3.", "The remaining notes are on the crystal's structure and ground state.", "The crystal lies 12 meV per atom above another structure of this formula, a measured one (COD 7226121) in space group Cmcm."]}, "run_times": {"this_property": ["r²SCAN+rVV10 single point with band energies, 18 runs (12 atoms, 144 k-points): from 11 s (bands at 30 k-points) to 2.3 min (bands at 1,702 k-points) on 16 vCPUs, summing to 19 min.", "BoltzTraP2, band interpolation and Boltzmann transport, 6 runs (12 atoms): from 4 s (7 bands, 30 irreducible k-points) to 69 s (7 bands, 2,990 irreducible k-points) on 4 vCPUs (Intel Xeon), summing to 1.7 min.", "BoltzTraP2, band interpolation and Boltzmann transport (12 atoms, 7 bands, 8,514 irreducible k-points): 5.2 min on 32 vCPUs (Intel Xeon).", "Together these used 8.0 vCPU-hours."]}}